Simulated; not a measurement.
{"formula": "Ca3Ag2In", "space_group": "P4/mmm", "property": "orbital make-up of the electronic states", "method": {"name": "r²SCAN, with Löwdin's projections of the states", "program": "our DFT code", "known_error": "In our tests on 61 crystals, our DFT code and VASP agreed within 0.05 eV on a centre and 1 point on a share nine times in ten, but another choice of orbitals often changes a share by 10 to 60% of itself, and typically moves a centre by 0.1 eV, or by 0.3 for an early metal's d and 0.7 for a metal's p."}, "notes": ["Our DFT code projects the states on free atoms' orbitals, made orthogonal by Löwdin's method, and our own script averages over energy, so counts and shares are approximate.", "A shell's centre is the mean energy of the middle 80% of its filled states, over all its element's atoms, and its marks are the means around their 10% and 90% points. Its count includes its share of the bonds, so a formally empty shell has one too.", "Energies are from the Fermi level, and states are counted down to −12 eV, or −17 for In 5s and In 5p. A shell may have gaps between its marks, so its centre is a mean and needn't be a level. Weight in a distant band can pull a mark far out, and the centre too.", "Densities of states are of both spins, and are converged to about 5%, except beside narrow peaks and in dips. Those at the Fermi level are averaged over about 0.1 eV, so beside a steep edge they take in its tail.", "The rest of the states lies in shells that aren't named, such as most elements' outer s, or in no orbital, as between the atoms. Most metals' empty p shells aren't projected on, so their neighbours' counts and shares take in part of that weight.", "The empty d shell of Ca is projected on for the shares, and not for the counts.", "The d shell of Ca is wide enough to take in part of the neighbours' states, so its weight at the Fermi level can be too high.", "These states are calculated without spin–orbit coupling, which would split In 5p."], "values": {"filled_shells": {"Ag 4d": {"electrons_per_atom": 9.9, "centre_eV": -4.95, "lower_mark_eV": -5.2, "upper_mark_eV": -4.6}, "In 5s": {"electrons_per_atom": 1.6, "centre_eV": -5.11, "lower_mark_eV": -6.7, "upper_mark_eV": -2.3}, "In 5p": {"electrons_per_atom": 2.9, "centre_eV": -1.39, "lower_mark_eV": -4.3, "upper_mark_eV": -0.3}}, "states_at_the_fermi_level_per_eV_per_atom": 0.58, "mean_states_per_eV_per_atom_in_ranges_from_the_fermi_level": {"−1.5 to 0 eV": 0.47, "−0.3 to 0 eV": 0.63, "0 to 0.3 eV": 0.54, "0 to 1.5 eV": 0.52}, "shares_at_the_fermi_level_percent": {"Ca 3d": 50, "In 5p": 16, "Ag 4d": 2, "In 5s": 1, "the rest": 32}, "states_at_the_fermi_level_per_eV_per_atom_of_its_element": {"Ca 3d": 0.57, "Ag 4d": 0.027, "In 5s": 0.043, "In 5p": 0.54}}, "structure": {"cell": {"a": 3.654, "c": 11.728}, "sites": [["Ca", "1a", 0, 0, 0], ["Ca", "2g", 0, 0, 0.3208], ["Ag", "2h", 0.5, 0.5, 0.1615], ["In", "1d", 0.5, 0.5, 0.5]], "relaxed_in": "r²SCAN", "starting_structure": "a calculated one from the Alexandria database"}, "ground_state": {"method": "r²SCAN", "program": "our DFT code", "energy_above_hull_meV_per_atom": 22, "magnetic_order": "none"}, "notes_on_the_results": {"notes": ["Within 1.5 eV of the Fermi level the density of states, per eV and atom and averaged over about 0.1 eV, is highest (0.65) at −0.10 eV. Within 1.5 eV of the Fermi level it is lowest (0.33) at −0.85 eV."]}, "run_times": {"this_property": ["Our DFT code, r²SCAN single point with density of states, 2 runs (6 atoms, 300 k-points, 1,944-point k-mesh for the density of states): 71 to 72 s each on 4 vCPUs (Intel Xeon).", "Of these, the runs added for the analysis of the shells (methods run: r²SCAN) used 4.7 vCPU-minutes.", "Of these, the runs added for the analysis of the Fermi level (methods run: r²SCAN) used 4.8 vCPU-minutes.", "A calculation may also rest on runs that weren't added for it."]}}